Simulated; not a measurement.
{"formula": "BaAu2SnS4", "space_group": "C222_1", "property": "surface energy and band edges", "of": {"face": "(0 1 0)", "termination": "Ba, with 2 S at 1.12 Å beneath it as cut"}, "method": {"name": "r²SCAN+rVV10 on a slab, with HSE06 for the band edges that are marked so", "program": "dft", "known_error": "In our tests on ten faces, ionisation energies were on average 0.4 eV off in HSE06 and 0.8 in r²SCAN, and up to 1.1 and 1.7 too low (MgO), and seven faces' affinities 0.3 and 0.4 eV off on average, and up to 0.9 and 1.2; the surface energy is untested."}, "notes": ["The cut isn't flat, but goes round some atoms.", "The slab is bare and stoichiometric. A learned potential (PET-OMat) chose its cut and starting positions, from which r²SCAN+rVV10 relaxed it, with its middle held. A reconstruction may have been missed.", "The values leave out spin–orbit coupling."], "caution": "The crystal's structure or ground state is in some doubt; see the notes after the results.", "values": {"surface_energy_J_per_m2": 0.56, "ionisation_energy_eV": 3.33, "electron_affinity_eV": 2.36, "ionisation_energy_hse06_eV": 3.54, "electron_affinity_hse06_eV": 2.06, "gap_at_face_eV": 0.97, "tensile_surface_stress_averaged_over_directions_N_per_m": 0.1, "outer_atoms_move_out_from_slab_middle_A": {"Ba": -0.54}}, "structure": {"cell": {"a": 6.709, "b": 10.991, "c": 10.955}, "sites": [["Ba", "4b", 0, 0.2201, 0.25], ["Au", "8c", 0.003, 0.0932, 0.5971], ["Sn", "4a", 0.499, 0, 0], ["S", "8c", 0.2152, 0.3222, 0.0055], ["S", "8c", 0.2137, 0.4885, 0.3202]], "relaxed_in": "r²SCAN+rVV10", "starting_structure": "a calculated one from the Open Quantum Materials Database", "slab": {"atoms": 48, "thickness_A": 16.5, "surface_cell": {"a": 6.71, "b": 10.96, "gamma": 90.0}}}, "ground_state": {"method": "r²SCAN+rVV10", "program": "dft", "energy_above_hull_meV_per_atom": 0, "magnetic_order": "none"}, "notes_on_the_results": {"notes": ["The cut breaks 10.9 Ba–S (3.28 to 3.42 Å) bonds per nm², besides 5.4 Au–S (3.12 Å) contacts, for the two new faces together.", "Another cut of this face gives 0.49 J/m².", "The remaining notes are on the crystal's structure and ground state.", "At its size, the gap in r²SCAN+rVV10 is typically 20 to 40% too narrow, by our tests, and can be under half the real one."]}, "run_times": {"this_property": ["The learned potential PET-OMat, first guess at the structure, which DFT may not use (16 atoms): 9 s on 4 vCPUs (Intel Xeon).", "The learned potential PET-OMat, screening and relaxations of candidate slabs, 3 runs (at most 128 atoms): from 84 s (1 face) to 7.1 min (12 faces) on 16 vCPUs, summing to 10 min.", "r²SCAN+rVV10 relaxation in a fixed cell, 8 runs (cell with vacuum): from 42 s (32 atoms, 12 k-points, 5 steps) to 2.4 min (80 atoms, 8 k-points, 4 steps) on 16 vCPUs (AMD EPYC), summing to 9.9 min.", "r²SCAN+rVV10 single point, 12 runs: from 19 s (16 atoms, 105 k-points) to 1.8 min (80 atoms, 10 k-points, cell with vacuum) on 16 vCPUs (AMD EPYC), summing to 8.8 min.", "r²SCAN+rVV10 single point, 3 runs: from 54 s (32 atoms, 6 k-points, cell with vacuum) to 72 s (16 atoms, 90 k-points) on 4 vCPUs (AMD EPYC), summing to 3.0 min.", "r²SCAN+rVV10 single point with band energies, 4 runs (bands at 14 k-points, cell with vacuum): from 55 s (48 atoms, 15 k-points) to 4.9 min (80 atoms, 10 k-points) on 16 vCPUs (AMD EPYC), summing to 9.4 min.", "r²SCAN+rVV10 single point with band energies (16 atoms, 63 k-points, bands at 1 k-point): 43 s on 4 vCPUs (Intel Xeon).", "HSE06 single point with band energies (16 atoms, 63 k-points, bands at 2 k-points): 44 s on 32 vCPUs (AMD EPYC).", "HSE06 single point (48 atoms, 6 k-points, cell with vacuum): 48 min on 32 vCPUs (AMD EPYC).", "HSE06 single point, 3 runs (32 atoms, 6 k-points, cell with vacuum): 16 to 19 min each on 16 vCPUs (AMD EPYC), summing to 52 min.", "Together these used 50 vCPU-hours.", "These runs were for 4 cuts of its faces together."]}}